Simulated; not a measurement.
{"formula": "BiI3", "space_group": "R-3", "property": "point defect", "of": {"defect": "Eu on Bi's site"}, "method": {"name": "HSE06 supercell at one k-point, with the atoms held where r²SCAN+rVV10 left them after a search in PBEsol, and corrected for its size", "program": "VASP 6.6.1, with our DFT code for the band gap and the permittivities, and pydefect 0.10.1 for the correction", "known_error": "Levels of a 4f shell weren't checked against measurement, but in r²SCAN Eu's lay 1.1 and 2.9 eV nearer the valence band, in two crystals, than an empirical model of spectra puts them."}, "notes": ["Charges from +2 to −2 were calculated, in a supercell of 48 atoms whose images lie 13.5 Å apart. There, at one mean-value k-point, away from Γ, VASP relaxed 18 defect structures with PBEsol, and then, with r²SCAN+rVV10, the best at each charge that the defect held. A relaxation stops, often at its first step in the second functional, once it is predicted to gain under 4 meV more in the first or 8 meV in the second, and that gain is counted. One that runs out of steps may have up to 50 meV left. The size correction (after Kumagai and Oba) uses a static permittivity of 6.1 to 16.1 by axis.", "Each charge's spin was set by Hund's rule. An electron that might trap itself beside it wasn't sought.", "The remaining notes are on the crystal's structure and ground state.", "Without spin–orbit coupling, the gap in r²SCAN+rVV10 of a compound of Pb, Bi or Po can be far wider than the real one, as it is in PbTe and Bi₂Te₃.", "With spin–orbit coupling a gap in r²SCAN+rVV10 is usually too narrow, so it needn't be nearer the real one than the gap without."], "caution": "Some of these results are doubtful; see the notes after them.", "structure": {"cell": {"a": 7.55, "c": 20.871}, "sites": [["Bi", "6c", 0, 0, 0.1666], ["I", "18f", 0.0033, 0.3353, 0.9198]], "relaxed_in": "r²SCAN+rVV10", "starting_structure": "a measured one from the Crystallography Open Database"}, "values": {"stable_charges": null, "transition_levels": null}, "ground_state": {"method": "r²SCAN+rVV10", "program": "our DFT code", "energy_above_hull_meV_per_atom": 0, "magnetic_order": "none"}, "notes_on_the_results": {"notes": ["VASP then ran HSE06 on five of the defect's structures and on the perfect cell, with the atoms held. Those are the states that were stable in r²SCAN or might become so, with any other spin that lay lowest in PBEsol but that neither of the two could hold, and the hybrid hasn't tested any other charge. The valence-band top is the perfect cell's highest level, moved by r²SCAN's step from its k-point to the true top, and the gap of 3.1 eV is HSE06's by our DFT code. These values leave out spin–orbit coupling, which narrows the ground state's gap by 1.22 eV.", "Its levels in HSE06 aren't settled, since not every run finished soundly.", "Counting from the valence-band top, the study from r²SCAN+rVV10's energies, in the same gap, has (0/−1) at 1.28 eV; (−1/−2) at 3.07 eV. Not all of that study's levels are settled.", "These further numbers aren't settled. A state at a charge of +2 isn't counted, since some of the charge is in a band. If it is counted, then by HSE06's own states, at +2, −1 and −2, (+2/−1) lies 0.25 eV above the valence-band top. The energy of so spread a hole depends on the cell. At its one k-point, the perfect crystal's highest filled level lies 0.05 eV below the valence-band top, and the hole gains up to 0.06 eV by exchange with itself."]}, "run_times": {"this_property": ["Our DFT code, r²SCAN single point, 2 runs (8 atoms): 5 s (3×3×3 k-mesh) and 10 s (5×5×5 k-mesh) on 4 vCPUs (AMD EPYC).", "Our DFT code, r²SCAN single point with band energies, 3 runs (8 atoms, 3×3×3 k-mesh): from 9 s (bands at 25 k-points) to 12 s (bands at 52 k-points) on 4 vCPUs (AMD EPYC), summing to 32 s.", "Our DFT code, HSE06 single point with band energies (8 atoms, 3×3×3 k-mesh, bands at 4 k-points): 55 s on 16 vCPUs (AMD EPYC).", "Our DFT code, r²SCAN single point with band energies (8 atoms, 4×4×4 k-mesh, bands at 4 k-points): 13 s on 4 vCPUs (AMD EPYC).", "Our DFT code, r²SCAN DFPT Γ-point phonons, permittivity and Born charges with their ground state (8 atoms, 4×4×4 k-mesh, further k-points of its own for the field's response): 80 s on 4 vCPUs (AMD EPYC 9R45).", "pydefect, finite-size charge corrections, 22 runs: 2 to 4 s each on 4 vCPUs, summing to 54 s.", "Its runs, timed or not, include those on the perfect crystal, and the semilocal search for the defect's structures."]}}